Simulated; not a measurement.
{"formula": "Sr5CaSb4", "space_group": "C2/m", "property": "band gap under pressure", "method": {"name": "r²SCAN+rVV10, from cells of slightly less and more volume with the shape and atoms relaxed, at 0 K", "program": "dft", "known_error": "In our tests of r²SCAN on nine mostly stiff crystals without moments, the gap's dE/d ln V was on average 1.0 eV from the measured one and its dE/dP 7 meV per GPa, though a soft crystal's error per GPa can be many times that."}, "notes": ["The slopes leave out spin–orbit coupling, which can change them."], "caution": "Some of these results are doubtful; see the notes after them.", "values": {"gap_slope_with_pressure_meV_per_GPa": -181, "gap_slope_with_log_volume_eV": 4.66, "least_direct_gap_slope_with_log_volume_eV": 0.49, "hydrostatic_bulk_modulus_GPa": 25.8}, "structure": {"cell": {"a": 17.599, "b": 5.272, "c": 8.155, "beta": 91.76}, "sites": [["Sr", "2a", 0, 0, 0], ["Sr", "4i", 0.3386, 0, -0.0079], ["Sr", "4i", 0.3429, 0, 0.5171], ["Ca", "2c", 0, 0, 0.5], ["Sb", "4i", 0.1892, 0, 0.2478], ["Sb", "4i", 0.4807, 0, 0.2565]], "relaxed_in": "r²SCAN+rVV10", "starting_structure": "a calculated one from the Alexandria database"}, "ground_state": {"method": "r²SCAN+rVV10", "program": "dft", "energy_above_hull_meV_per_atom": 94, "band_gap_eV": 0.2, "band_gap_with_spin_orbit_eV": 0.18, "magnetic_order": "none"}, "notes_on_the_results": {"notes": ["With 1% less and more volume (steps of 0.01 in ln V), and the shape and atoms relaxed, the pressure changes by +0.27 and −0.24 GPa, which is a bulk modulus of 25.8 GPa. Each 1% of volume changes a by 0.81%, b by −0.08% and c by 0.29%, and the angles too.", "The r²SCAN+rVV10 gap changes by −46 meV when squeezed and by +48 meV when stretched, so dE/d ln V is 4.66 eV and dE/dP is −180.9 meV per GPa.", "The least direct gap changes by −4 meV when squeezed and by +6 meV when stretched, so its dE/d ln V is 0.49 eV and its dE/dP is −19.1 meV per GPa.", "A slope of under 1 eV in the volume is within the method's error, so even its sign is unsure.", "The remaining notes are on the crystal's structure and ground state.", "In r²SCAN+rVV10, a gap as narrow as this crystal's is often half the real one, or less."]}, "run_times": {"this_property": ["r²SCAN+rVV10 relaxation in a fixed cell, 9 runs (10 atoms, 135 k-points): from 14 s (3 steps) to 22 s (4 steps) on 16 vCPUs (AMD EPYC), summing to 2.7 min.", "r²SCAN+rVV10 single point with band energies, 3 runs (10 atoms, 72 k-points, bands at 113 k-points): 15 to 16 s each on 16 vCPUs (AMD EPYC), summing to 46 s.", "Together these used 55 vCPU-minutes."]}}